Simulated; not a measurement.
{"formula": "Ba2TbNbO6", "space_group": "I4/m", "property": "large polarons", "method": {"name": "r²SCAN, by Fröhlich's model and Feynman's solution of it, from the band masses, the Born charges and the vibrations at Γ", "program": "our DFT code", "known_error": "In our tests on six simple semiconductors and halides, the electrons' coupling lay within 20% of the value that follows from measurements in five (listed by Devreese, arXiv:cond-mat/0004497) and was half of it in CuCl (whose measured phonon we took from memory), and holes, edges of d or f bands and compounds of Pb, Bi or Po weren't tested; none of those tests used our PAW files with 4f in the core."}, "notes": ["With 4f held in the core, the band edges are those of the other electrons, and the real crystal may have a 4f level between them.", "Masses are in electron masses, at the polar phonons' energy from each band edge, and α is the Fröhlich coupling. The model leaves out short-range forces, which can trap a carrier whatever its α.", "Here k is in the reciprocal vectors of the cell that is given.", "The remaining notes are on the crystal's structure and ground state.", "Tb is calculated as trivalent, with its 4f electrons held in the core, so their moment and levels are left out. Its PAW file is pslibrary's, regenerated with an added f projector that was set by agreement with VASP.", "Tb's filled 4f level can really lie above the anions' bands, and narrow the gap greatly.", "The gap in r²SCAN is usually too narrow, unless a real 4f level lies inside it."], "caution": "Some of these results are doubtful; see the notes after them.", "structure": {"cell": {"a": 5.975, "c": 8.518}, "sites": [["Ba", "4d", 0, 0.5, 0.25], ["Tb", "2a", 0, 0, 0], ["Nb", "2b", 0, 0, 0.5], ["O", "4e", 0, 0, 0.2651], ["O", "8h", 0.2343, 0.2967, 0]], "relaxed_in": "r²SCAN", "starting_structure": "a measured one from the Crystallography Open Database"}, "values": {"electron_frohlich_coupling": 3.1, "electron_polaron_binding_meV": 213, "electron_polaron_mass_m_e": 2.1, "hole_frohlich_coupling": null, "hole_polaron_binding_meV": null, "hole_polaron_mass_m_e": null, "mean_longitudinal_polar_phonon_meV": 66}, "ground_state": {"method": "r²SCAN", "program": "our DFT code", "energy_above_hull_meV_per_atom": 0, "magnetic_order_without_4f_moments": "none"}, "notes_on_the_results": {"notes": ["ε∞ is 4.47 and ε₀ is 43.6, and 1/ε∞ − 1/ε₀, as a mean over directions, is 0.201. The longitudinal polar modes that screen most lie between 31 and 86 meV.", "Electrons, at the zone-boundary point k = (0.5, 0.5, 0): the conductivity mass is 0.78, and α uses ⟨√m⟩² = 1.1. Summed over the polar modes, α is 3.10, and with a mean phonon of 66 meV the length √(ħ/2mω) is 7.3 Å. The polaron is bound by 213 meV, and its mass is 2.1. With the band's anisotropy, the coupling adds to the polaron's mass, to first order, as α = 4.32 would in a round band. By direction and band, the masses run from about 0.50 to 43 or more, so one mass stands for them only roughly. Many carriers would lie further from the edge than the band was followed, so the conductivity mass and the polaron's mass are rough. Another valley at the zone-boundary point k = (0, 0, 1), 0.08 eV further from the gap, is left out. At 0.74 Å⁻¹ from this edge the band is still within 0.03 eV of it, so these carriers' values are rough.", "Holes, at the zone-boundary point k = (0, 0, 1): the conductivity mass is 3.8, and α uses ⟨√m⟩² = 4.8. Summed over the polar modes, α is 6.44, and with a mean phonon of 66 meV the length √(ħ/2mω) is 3.5 Å. The polaron is bound by 484 meV, and its mass is 43. With the band's anisotropy, the coupling adds to the polaron's mass, to first order, as α = 7.15 would in a round band. By direction and band, the masses run from about 2.9 to 16 or more, so one mass stands for them only roughly. The polaron's binding and mass are unsure, since so strongly coupled a carrier may well trap itself and hop, which a large polaron's model doesn't describe. None of these numbers for the holes counts as a value, since in r²SCAN another valley at a point near k = (0.28, 0.29, 0), or a flat stretch of the band, lies within 0.05 eV of their edge, and the model leaves that out.", "Each band within 0.12 eV of an edge is calculated out to 0.4 Å⁻¹ from it, and interpolated smoothly between the calculated directions. The conductivity mass is from the carriers' mean squared speed in those bands, by Boltzmann's weights. Their kT is set to two fifths of the phonons' energy, so that a parabolic band's current would be carried at that energy.", "For the coupling and the range of masses, a band is taken as a parabola in each direction, which understates α and the polaron's mass where it flattens further out. Where it doesn't reach the phonons' energy, the parabola is fitted where it comes nearest to that, and is rough. In the coupling, a split-off band counts by its Boltzmann factor at 300 K, or is left out if it's over 0.04 eV away and flat in some direction. A polaron's mass is the conductivity mass times the factor that Feynman's whole solution gives for the ellipsoid that best fits its band.", "The lowest vibration at Γ, at 25 cm⁻¹, is too near zero to tell whether the crystal would distort."]}, "run_times": {"this_property": ["Our DFT code, r²SCAN DFPT Γ-point phonons, permittivity and Born charges with their ground state (10 atoms, 4×4×4 k-mesh, 4×4×4 k-mesh for the field's response in a reduced basis, 288-point k-mesh for the sum of the electric susceptibility): 2.3 min on 16 vCPUs (AMD EPYC).", "Our DFT code, r²SCAN single point with band energies, 7 runs (10 atoms, 4×4×4 k-mesh): from 6 s (bands at 1 k-point) to 17 s (bands at 91 k-points) on 4 vCPUs (AMD EPYC), summing to 65 s.", "Our DFT code, r²SCAN single point with band energies, 2 runs (10 atoms, 4×4×4 k-mesh): 4 s (bands at 15 k-points) and 8 s (bands at 169 k-points) on 16 vCPUs (Intel Xeon).", "Together these used 45 vCPU-minutes."]}}